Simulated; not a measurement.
{"formula": "Cu2CdSnSe3S", "space_group": "Cm", "property": "quasiparticle band gap", "method": {"name": "G₀W₀ from HSE06 with the DFT code's correction for the incomplete basis, without phonons or spin–orbit coupling", "program": "The DFT code, with the basis correction from", "known_error": "In our tests on 40 compounds of Cu, G₀W₀ from HSE06 with the basis correction and the self-energy's diagonal alone missed 27 measured band gaps by 0.2 eV on average (by 5% in the median) and by 0.9 at worst, and was too wide in 20 and too narrow in 7. It lay from 0.15 eV above to 0.96 eV above the 13 measured optical gaps, which excitons can lower, and differed from them by 14% in the median. Spin–orbit coupling was included in 1 of those tests."}, "notes": ["Spin–orbit coupling on Sn can narrow the gap by tenths of an eV or more where its p or d states form a band edge, above all a degenerate one."], "values": {"band_gap_eV": 0.97, "gap_type": "direct", "valence_top_at": "Γ", "conduction_bottom_at": "Γ", "least_direct_gap_eV": 0.97, "numerical_error_eV": 0.26, "quasiparticle_weight_at_valence_top": 0.73, "quasiparticle_weight_at_conduction_bottom": 0.77, "gap_between_the_same_states_in_HSE06_eV": 0.74, "gap_between_the_same_states_with_bare_exchange_eV": 7.2, "band_gap_with_spin_orbit_eV": null}, "structure": {"cell": {"a": 8.172, "b": 8.185, "c": 6.962, "beta": 125.59}, "sites": [["Cu", "4b", 0, 0.2357, 0], ["Cd", "2a", 0.4854, 0, 0.4789], ["Sn", "2a", 0.9977, 0, 0.4849], ["Se", "2a", 0.6104, 0, 0.2018], ["Se", "4b", 0.1355, 0.2452, 0.7686], ["S", "2a", 0.0995, 0, 0.2129]], "relaxed_in": "r²SCAN", "starting_structure": "a calculated one from the Open Quantum Materials Database"}, "ground_state": {"method": "r²SCAN", "program": "dft", "energy_above_hull_meV_per_atom": 13, "band_gap_eV": 0.07, "band_gap_with_spin_orbit_eV": 0.0, "magnetic_order": "none"}, "notes_on_the_results": {"notes": ["On 64 k-points, with the screening and the empty bands cut off at 100 eV, G₀W₀'s gap is an unconverged 0.58 eV between the final edge states. Extrapolating the mesh, from 32 and 64 points, changes that by +0.06 eV. The DFT code's own correction for the incomplete basis, taken from two further runs on that finer mesh, one without it and one with it and with the program's own choice of bands and screening cutoff, changes it by +0.33 eV. The numerical error is about ±0.26 eV, mostly from the basis. The basis's share of that error isn't measured for this crystal, but is taken as 40% of the correction, and at least 0.25 eV.", "The compact d levels of Cu converge very slowly with the basis in GW, so where they form a band edge, the gap rests on the DFT code's correction for that basis, and may be off by a few tenths of an eV.", "Spin–orbit coupling leaves r²SCAN with little or no gap, so its effect isn't estimated.", "The gap with spin–orbit coupling isn't given. The coupling's effect is taken from r²SCAN's band edges, and without a hybrid the crystal has hardly any gap.", "As is usual, this G₀W₀ takes only the self-energy's diagonal, and linearises the quasiparticle equation. The weights Z are from the runs without the basis correction.", "The DFT code gives the quasiparticle levels and their correction for the basis, and our own scripts extrapolate them in k-points and interpolate them onto a denser mesh of k-points."]}, "run_times": {"this_property": ["G₀W₀@HSE06 quasiparticle energies with their ground state (8 atoms, 32 k-points, 493 bands, 100 eV screening cutoff): 32 s on 16 vCPUs (AMD EPYC).", "G₀W₀@HSE06 quasiparticle energies with their ground state (8 atoms, 4×4×4 k-mesh, 493 bands, 100 eV screening cutoff): 65 s on 60 vCPUs (AMD EPYC).", "G₀W₀@HSE06 quasiparticle energies without the basis correction, with their ground state (8 atoms, 4×4×4 k-mesh, 493 bands, 100 eV screening cutoff): 3.5 min on 4 vCPUs (Intel Xeon).", "G₀W₀@HSE06 quasiparticle energies with the basis correction, with their ground state (8 atoms, 4×4×4 k-mesh, 320 bands, 100 eV screening cutoff): 3.1 min on 4 vCPUs (Intel Xeon).", "r²SCAN+SOC single point with band energies (8 atoms, 128 k-points, with a search for the band edges over many further k-points): 1.8 min on 4 vCPUs (Intel Xeon 6975P-C).", "r²SCAN single point with band energies (8 atoms, 245 k-points, bands at 2 k-points): 16 s on 4 vCPUs (AMD EPYC 9R45).", "Together these used 1.8 vCPU-hours."]}}